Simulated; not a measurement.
{"formula": "MgVSiO5", "space_group": "Cc", "property": "orbital make-up of the electronic states", "method": {"name": "r²SCAN+U (U = 1 eV on V), with Löwdin's projections of the states", "program": "our DFT code", "known_error": "In our tests on eleven compounds of Cr to Ni, VASP's U, which acts on other orbitals than our DFT code's, gave the d states 1 to 9 points more of the valence edge, in one made the lowest empty state another band's, and moved the d states' centre up by up to 0.4 eV and the anion's p down by up to 0.6 in the five where those were compared, while another choice of orbitals often changes a share by 10 to 60% of itself."}, "notes": ["Our DFT code projects the states on free atoms' orbitals, made orthogonal by Löwdin's method, and our own script averages over energy, so counts and shares are approximate.", "A shell's centre is the mean energy of the middle 80% of its filled states, over all its element's atoms, and its marks are the means around their 10% and 90% points. Its count includes its share of the bonds, so a formally empty shell has one too.", "What a shell has below the lowest energy that is counted, as in the 2s bands of N, O and F, is left out, so its count can be short.", "Energies are from the valence-band top, and states are counted down to −12 eV. A shell may have gaps between its marks, so its centre is a mean and needn't be a level. Weight in a distant band can pull a mark far out, and the centre too.", "The U lowers the filled states of the shell that it acts on and raises the empty ones, so these figures depend on its size.", "The shares of the highest filled and the lowest empty state are means over any states that are degenerate with them. Those within 0.3 eV can differ, since a flatter band nearby can outweigh that state.", "The rest of the states lies in shells that aren't named, such as most elements' outer s, or in no orbital, as between the atoms. Most metals' empty p shells aren't projected on, so their neighbours' counts and shares take in part of that weight.", "The remaining notes are on the crystal's structure and ground state.", "r²SCAN+U can choose the wrong magnetic order, or give one to a crystal that really has none.", "A U can give moments to a compound with one d electron that really has none, as it does the metal SrVO₃, and VO₂, whose ions really pair."], "caution": "The crystal's structure or ground state is in some doubt; see the notes after the results.", "values": {"filled_shells": {"V 3d": {"electrons_per_atom": 2.9, "centre_eV": -3.61, "lower_mark_eV": -6.4, "upper_mark_eV": -0.2}, "Si 3p": {"electrons_per_atom": 0.9, "centre_eV": -5.62, "lower_mark_eV": -6.6, "upper_mark_eV": -3.2}, "O 2p": {"electrons_per_atom": 5.1, "centre_eV": -4.02, "lower_mark_eV": -6.6, "upper_mark_eV": -2.1}}, "shares_within_0.3_eV_of_the_valence_band_top_percent": {"V 3d": 67, "O 2p": 30, "Si 3p": 1, "the rest": 2}, "shares_within_0.3_eV_of_the_conduction_band_bottom_percent": {"V 3d": 78, "O 2p": 19, "Si 3p": 1, "the rest": 2}, "shares_of_the_highest_filled_state_percent": {"V 3d": 63, "O 2p": 36, "the rest": 2}, "shares_of_the_lowest_empty_state_percent": {"V 3d": 81, "O 2p": 15, "Si 3p": 1, "the rest": 3}, "other_spins_edge_below_the_valence_band_top_eV": 1.4, "other_spins_edge_above_the_conduction_band_bottom_eV": 0.79, "top_and_bottom_have_opposite_spins": false}, "structure": {"cell": {"a": 6.04, "b": 8.454, "c": 7.012, "beta": 112.55}, "sites": [["Mg", "4a", 0, 0.1711, 0], ["V", "4a", 0.0109, 0.4819, 0.3189], ["Si", "4a", 0.0126, 0.1903, 0.5923], ["O", "4a", 0.0037, 0.4148, 0.0903], ["O", "4a", 0.1538, 0.3015, 0.4869], ["O", "4a", 0.1954, 0.0948, 0.7919], ["O", "4a", 0.347, 0.442, 0.9335], ["O", "4a", 0.3664, 0.1985, 0.2003]], "relaxed_in": "r²SCAN+U (U = 1 eV on V)", "starting_structure": "a calculated one from the Alexandria database"}, "ground_state": {"method": "r²SCAN+U", "program": "our DFT code", "energy_above_hull_meV_per_atom": 56, "magnetic_order": "ferromagnetic", "kind_of_order_is_decided_in_this_method": false}, "notes_on_the_results": {"notes": ["The remaining notes are on the crystal's structure and ground state.", "The crystal's relaxation moved far from the starting structure.", "Another structure of this formula, one from the Materials Project in space group P1, lies 10 meV per atom below the crystal.", "The magnetic order is undecided, since the lowest states are too close to rank with confidence.", "The gap depends on the order: in r²SCAN+U and on the same k-points, another state, with opposed spins and no net moment, has a gap that is 0.19 eV wider.", "The electrons with a U may settle in several states, and this is the lowest that a search found in this cell."]}, "run_times": {"this_property": ["Our DFT code, r²SCAN+U single point with density of states (16 atoms, 144 k-points, 1,296-point k-mesh for the density of states, spin-polarised): 78 s on 16 vCPUs (AMD EPYC)."]}}